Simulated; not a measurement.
{"formula": "BiNb6S8", "space_group": "P-3", "property": "Bader charges", "method": {"name": "r²SCAN, with Bader's analysis of the density", "program": "our DFT code", "known_error": "In our tests on over 100 crystals, our DFT code's and VASP's mean charges of an element differed by 0.01 e in the median, and by about 0.3 e at most, in perchlorates, where our DFT code's match a calculation with all the electrons."}, "notes": ["Sites are numbered by element in the order of the structure's list, and are given only where an element's atoms differ by 0.05 e or more.", "A Bader charge is not an oxidation state: in a salt it's usually smaller, and in an alloy it also counts how the atoms share the space.", "Our own script averages the atoms' charges, and gives any maximum of the density on a bond between two like atoms of a non-metal or metalloid to those atoms.", "Electrons between the atoms, as in an electride, count as an atom's unless the density has a maximum there.", "The values leave out spin–orbit coupling."], "caution": "The crystal's structure or ground state is in some doubt; see the notes after the results.", "structure": {"cell": {"a": 9.692, "c": 3.362}, "sites": [["Bi", "1a", 0, 0, 0], ["Nb", "6g", 0.1109, 0.4864, 0.2493], ["S", "2d", "1/3", "2/3", 0.7495], ["S", "6g", 0.056, 0.7132, 0.2499]], "relaxed_in": "r²SCAN", "starting_structure": "a calculated one from the Materials Project"}, "values": {"mean_charges_e": {"Bi": 0.64, "Nb": 1.37, "S": -1.11}, "charges_of_unlike_sites_e": {"S1": -1.27, "S2": -1.06}, "mean_basin_volumes_Å3": {"Bi": 29.4, "Nb": 13.3, "S": 20.5}}, "ground_state": {"method": "r²SCAN", "program": "our DFT code", "energy_above_hull_meV_per_atom": 84, "magnetic_order": "antiferromagnetic", "kind_of_order_is_decided_in_this_method": false}, "notes_on_the_results": {"notes": ["The remaining notes are on the crystal's structure and ground state.", "The magnetic order is undecided, since the lowest states are too close to rank with confidence. Only some starts reach its moments, and DFT often gives such a metal moments that the real one lacks, so this one's may not be real.", "Spin–orbit coupling takes the ground state's density of states at the Fermi level from 0.33 to 0.20 per eV per atom.", "The moments vanish in a run with spin–orbit coupling, so the magnetic order that is given may exist only without it."]}, "run_times": {"this_property": ["Our DFT code, r²SCAN single point with Bader charges, 2 runs (30 atoms, 162 k-points, spin-polarised): 72 to 92 s each on 16 vCPUs (AMD EPYC)."]}}